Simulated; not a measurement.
{"formula": "Zr2Ni2Zn3", "space_group": "C2/m", "property": "orbital make-up of the electronic states", "method": {"name": "r²SCAN, with Löwdin's projections of the states", "program": "our DFT code", "known_error": "In our tests on 61 crystals, our DFT code and VASP agreed within 0.05 eV on a centre and 1 point on a share nine times in ten, but another choice of orbitals often changes a share by 10 to 60% of itself, and typically moves a centre by 0.1 eV, or by 0.3 for an early metal's d and 0.7 for a metal's p."}, "notes": ["Our DFT code projects the states on free atoms' orbitals, made orthogonal by Löwdin's method, and our own script averages over energy, so counts and shares are approximate.", "A shell's centre is the mean energy of the middle 80% of its filled states, over all its element's atoms, and its marks are the means around their 10% and 90% points. Its count includes its share of the bonds, so a formally empty shell has one too.", "In our tests against measurement (in arXiv:1505.05245 and arXiv:2007.11150), r²SCAN put the d states of Zn and Cd 1.6 to 3.2 eV too high.", "Energies are from the Fermi level, and states are counted down to −12 eV, or −17 for Zr 4d and Zn 3d. A shell may have gaps between its marks, so its centre is a mean and needn't be a level. Weight in a distant band can pull a mark far out, and the centre too.", "Densities of states are of both spins, and are converged to about 5%, except beside narrow peaks and in dips. Those at the Fermi level are averaged over about 0.1 eV, so beside a steep edge they take in its tail.", "The rest of the states lies in shells that aren't named, such as most elements' outer s, or in no orbital, as between the atoms. Most metals' empty p shells aren't projected on, so their neighbours' counts and shares take in part of that weight."], "values": {"filled_shells": {"Zr 4d": {"electrons_per_atom": 3.5, "centre_eV": -2.17, "lower_mark_eV": -5.5, "upper_mark_eV": -0.3}, "Ni 3d": {"electrons_per_atom": 8.9, "centre_eV": -2.23, "lower_mark_eV": -3.2, "upper_mark_eV": -1.2}, "Zn 3d": {"electrons_per_atom": 9.9, "centre_eV": -7.43, "lower_mark_eV": -7.8, "upper_mark_eV": -7.0}}, "states_at_the_fermi_level_per_eV_per_atom": 0.58, "mean_states_per_eV_per_atom_in_ranges_from_the_fermi_level": {"−1.5 to 0 eV": 0.65, "−0.3 to 0 eV": 0.61, "0 to 0.3 eV": 0.52, "0 to 1.5 eV": 0.56}, "shares_at_the_fermi_level_percent": {"Zr 4d": 53, "Ni 3d": 20, "Zn 3d": 1, "the rest": 27}, "states_at_the_fermi_level_per_eV_per_atom_of_its_element": {"Zr 4d": 1.06, "Ni 3d": 0.4, "Zn 3d": 0.014}}, "structure": {"cell": {"a": 8.91, "b": 4.073, "c": 6.289, "beta": 111.35}, "sites": [["Zr", "4i", 0.3565, 0, 0.2231], ["Ni", "4i", 0.3548, 0, 0.8037], ["Zn", "2a", 0, 0, 0], ["Zn", "4i", 0.1233, 0, 0.4388]], "relaxed_in": "r²SCAN", "starting_structure": "a guess, made by putting other elements into another crystal's structure, and relaxing or resizing it with learned potentials"}, "ground_state": {"method": "r²SCAN", "program": "our DFT code", "energy_above_hull_meV_per_atom": 0, "magnetic_order": "none"}, "notes_on_the_results": {"notes": ["Within 1.5 eV of the Fermi level the density of states, per eV and atom and averaged over about 0.1 eV, is highest (0.81) at +1.30 eV. Within 1.5 eV of the Fermi level it is lowest (0.35) at +0.90 eV."]}, "run_times": {"this_property": ["Our DFT code, r²SCAN single point with density of states (7 atoms, 600 k-points, 3,564-point k-mesh for the density of states): 38 s on 16 vCPUs (AMD EPYC)."]}}